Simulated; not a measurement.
{"formula": "SrZn2Sn2", "space_group": "I4/mmm", "property": "Mössbauer parameters", "of": {"nucleus": "119Sn"}, "method": {"name": "r²SCAN", "program": "dft", "known_error": "In our tests its isomer shifts missed 27 measured ones by 0.12 mm/s on average, and its splittings were typically a quarter off, and too large for tin(II)."}, "notes": ["The parameters are for atoms at rest. Velocities are for the γ ray of 23.87 keV. The splitting has the sign of eQVzz, for the excited level's tabulated quadrupole moment Q of −132 mb (Stone, IAEA, INDC(NDS)-0833, 2021).", "The isomer shift is against CaSnO₃ or SnO₂, from the density at the nucleus by a straight line that is fitted to the measured shifts of 27 sites. How well it ranks similar crystals hasn't been tested.", "Spin–orbit coupling is left out, which can move the gradients at and beside Sn. In our tests it moved some heavy elements' by next to nothing, and Bi's in Bi₂Se₃ by over half."], "caution": "The crystal's structure or ground state is in some doubt; see the notes after the results.", "structure": {"cell": {"a": 4.6, "c": 11.45}, "sites": [["Sr", "2a", 0, 0, 0], ["Zn", "4e", 0, 0, 0.3944], ["Sn", "4d", 0, 0.5, 0.25]], "relaxed_in": "r²SCAN", "starting_structure": "a calculated one from the Alexandria database"}, "values": {"sites": {"Sn": {"isomer_shift_mm_per_s": 2.24, "quadrupole_splitting_mm_per_s": 1.49, "Vzz_1e21_V_per_m2": -18.0, "asymmetry": 0, "Vzz_axis": "along c"}}}, "ground_state": {"method": "r²SCAN", "program": "dft", "energy_above_hull_meV_per_atom": 25, "magnetic_order": "none"}, "notes_on_the_results": {"notes": ["By Löwdin's projections, Sn's valence shell holds 1.57 s and 3.12 p electrons, of which the p orbital along the axis of Vzz holds 1.26 electrons, and the two across it 0.93 each on average. These counts move charge from anions to cations, so they compare only between sites with like neighbours, and to about 0.03 electron. In our tests such counts followed large changes of a gradient, but not always those of about 10%. In a few test crystals an s electron was worth about +3.6 mm/s of shift, and a p electron −0.4.", "The remaining notes are on the crystal's structure and ground state.", "The crystal lies 25 meV per atom above another structure of this formula, one from the Materials Project in space group P2_1/m."]}, "run_times": {"this_property": ["r²SCAN single point with electric field gradients (5 atoms, 3,888 k-points): 13 s on 16 vCPUs (Intel Xeon).", "r²SCAN single point with electric field gradients (5 atoms, 1,600 k-points): 23 s on 4 vCPUs (Intel Xeon).", "r²SCAN single point (5 atoms, 864 k-points): 23 s on 4 vCPUs (Intel Xeon).", "Together these used 6.5 vCPU-minutes."]}}